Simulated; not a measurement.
{"material": "amorphous Si₅₅Al₂₇B₁₁Ti₇ oxide", "nominal_atomic_percent": {"Al": 9.61, "B": 3.91, "O": 64.41, "Si": 19.57, "Ti": 2.49}, "how_its_cells_were_made": "The learned potential PET-MAD-S 1.6 cooled 6 melts of about 101 atoms (starting temperature 4200 to 4500 K) at 120 K/ps, with its pressure corrected to DFT's, to 45% of their starting temperature, and then to 300 K in a few ps. VASP, in r²SCAN+rVV10 without spin, then relaxed each glass's atoms and volume at 0 K. Springs kept the hot anions from pairing. So fast a quench leaves more disorder than a real glass has, and the composition may really crystallise or unmix.", "cell": "Number 6 of 6. One cell's values scatter about the glass's.", "atoms_in_the_cell": {"Al": 8, "B": 4, "O": 62, "Si": 19, "Ti": 3}, "structure": {"method": "A learned potential's quench, last relaxed in r²SCAN+rVV10 by our DFT code.", "cubic_cell_side_angstrom": 11.213, "positions_angstrom": {"Al": [[3.34, 3.75, 5.76], [10.21, 2.65, 2.88], [4.08, 9.55, 8.49], [5.8, 7.18, 9.02], [7.52, 7.17, 4.55], [5.87, 5.54, 6.04], [8.03, 9.6, 0.11], [5.93, 0.02, 11.08]], "B": [[5.64, 7.12, 0.09], [1.12, 2.95, 3.83], [6.25, 8.29, 6.91], [6.26, 4.7, 8.42]], "O": [[7.04, 8.13, 3.2], [0.11, 10.81, 4.09], [9.2, 8.98, 1.12], [5.44, 7.13, 1.43], [8.92, 3.55, 5.86], [4.32, 10.74, 7.18], [7.68, 0.15, 0.38], [6.67, 6.77, 10.53], [0.7, 10.95, 9.23], [1.49, 0.59, 6.21], [11.15, 8.55, 2.7], [2.23, 9.22, 3.58], [2.75, 8.99, 9.43], [6.24, 1.5, 9.86], [9.1, 7.45, 5.12], [9.92, 0.59, 10.59], [7.25, 5.34, 4.7], [3.1, 2.71, 1.4], [4.61, 7.65, 10.45], [5.02, 8.25, 7.79], [7.02, 4.47, 7.25], [10.85, 6.69, 7.0], [9.41, 7.17, 9.16], [11.21, 2.13, 4.42], [8.28, 2.64, 11.05], [0.81, 2.4, 8.32], [5.38, 5.68, 8.18], [6.37, 9.42, 0.77], [9.55, 8.94, 7.25], [11.09, 7.35, 0.36], [3.01, 9.1, 0.93], [10.29, 0.69, 6.48], [2.31, 3.64, 10.08], [4.72, 9.35, 2.83], [4.44, 2.37, 5.84], [6.81, 2.74, 4.58], [4.72, 2.07, 3.21], [5.7, 0.31, 4.83], [6.35, 0.89, 7.28], [2.29, 6.8, 10.99], [0.4, 5.85, 9.43], [1.01, 1.44, 0.13], [3.44, 1.83, 8.65], [6.26, 7.27, 5.88], [4.92, 0.84, 0.91], [9.55, 1.45, 1.86], [7.23, 7.79, 7.97], [2.13, 3.36, 4.53], [0.34, 10.01, 0.49], [8.24, 9.51, 9.62], [2.65, 3.99, 7.35], [0.72, 4.8, 0.6], [5.03, 10.6, 9.63], [4.41, 5.04, 5.41], [8.98, 3.76, 3.31], [6.57, 9.55, 6.38], [9.55, 4.75, 8.17], [0.28, 8.58, 5.35], [8.29, 2.53, 8.39], [0.67, 3.16, 2.54], [6.49, 4.03, 9.56], [2.98, 0.17, 2.41]], "Si": [[3.05, 8.2, 10.79], [2.31, 3.06, 8.58], [8.66, 8.44, 8.51], [5.76, 10.92, 6.31], [10.76, 8.72, 1.14], [3.92, 1.44, 1.97], [5.4, 1.92, 4.64], [8.57, 3.77, 7.39], [7.97, 3.85, 4.54], [8.9, 1.25, 0.43], [0.16, 0.7, 5.25], [7.37, 2.66, 9.73], [0.8, 6.16, 10.98], [10.23, 7.92, 6.13], [0.27, 0.12, 10.75], [10.4, 6.11, 8.43], [5.93, 8.53, 2.14], [3.22, 9.78, 2.41], [0.65, 9.27, 3.93]], "Ti": [[0.46, 0.76, 7.74], [1.62, 3.15, 0.5], [4.99, 0.96, 8.49]]}}, "density": {"method": "The volume that VASP's r²SCAN+rVV10 gave after the learned potential's quench.", "known_error": "It was 4% from the measured density (root mean square) in 45 oxide glasses and dense films.", "caution": "Some of these results are doubtful; see the notes after them.", "g_per_cm3": 2.27, "notes_on_the_results": {"caution": ["In this cell, 6.7% of the volume lies over 2.2 Å from any atom, where another cell of this glass has 1%. Such holes can put the density, the conductivity and the dielectric constants far under a dense film's."]}}, "thermal_conductivity": {"method": "Calculated by the harmonic theory of Allen and Feldman, in r²SCAN+rVV10 without spin, by our plane-wave PAW DFT code. That relaxed the cell's atoms again at its volume, to 0.003 eV/Å, and found its force constants by perturbation theory, at 500 eV and Γ. They were interpolated to 4×4×4 wavevectors, with the long-ranged forces of the Born charges. A mode's diffusivity sums its couplings to the others by the heat flux, and we gave that sum's delta function a Gaussian's standard deviation of 1.6 meV, which is four spacings of the lower half of the modes. The modes have Bose–Einstein statistics, and the structure is frozen at every temperature. Anharmonicity, the long free paths of sound waves, any electrons' heat and a film's interfaces are left out.", "known_error": "It usually reads low, and it failed its check on films. For about 55 bulk oxide glasses at room temperature, it gave a median 0.8 of the measured value, and 0.65 to 1.1 for eight in ten. About a quarter of those were measured as diffusivities, which we multiplied by our own heat capacities. For 19 oxide and nitride films the median was 0.8 too, but that range was 0.5 to 1.6, and it predicted the changes between one laboratory's films no better than assuming none. In–Zn and In–Ga–Zn oxides read 0.45 to 0.75, and no oxide of Hf or Zr could be checked. Other temperatures are nearly unchecked, and the cold values can be much lower still, as Si₃N₄'s was at 100 K.", "at_300_k_w_per_m_k": 0.836, "along_x_y_and_z_at_300_k_w_per_m_k": [0.758, 0.806, 0.945], "by_temperature_w_per_m_k": {"100 K": 0.428, "150 K": 0.588, "200 K": 0.698, "250 K": 0.777, "300 K": 0.836, "400 K": 0.918, "500 K": 0.97, "600 K": 1.0}}, "dielectric_response": {"method": "Perturbation theory in r²SCAN+rVV10 by our DFT code, on a shifted 2×2×2 mesh, with the ions' part from the harmonic modes at Γ. One soft mode can dominate that part in a cell.", "known_error": "These weren't themselves checked against measurements. In 356 oxide cells both constants were a median 2% above those of a method in VASP, whose static constant erred by about 25% against measured oxides. That one was 1.6 to 1.8 times too high for five of nine films with much La or Zr, and only 0.4 to 0.6 of the four highest measured constants, those of Nb₂O₅, SrTa₂O₆, LaLuO₃ and a bismuth borate.", "electronic_dielectric_constant": 2.3, "static_dielectric_constant": 4.64, "mean_born_charges_e": {"Al": 2.63, "B": 2.07, "O": -1.64, "Si": 3.24, "Ti": 3.58}}, "run_times": ["r²SCAN+rVV10 relaxation, perturbation theory with a field and Allen–Feldman sums in our DFT code (96 atoms): 444 s on 16 vCPUs (AMD EPYC)."]}